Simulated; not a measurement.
{"material": "amorphous SiO₂/largely crystalline HfO₂ with an oxide layer of 75% V and 25% Zr", "family": "dipole layers between amorphous silica and largely crystalline hafnia", "design": {"dopant": "Zr", "codopant": "V", "share": 75}, "added_cations_1e14_per_cm2": {"V": 5.44, "Zr": 1.81}, "method": "Learned potentials made this structure. NEP89 quenched the two films, and PET-MAD relaxed them, and then, with every mass set to 25 u, melted the middle of the stack at 5000 K, held it at 3200 K for 4.5 ps, cooled it to 1400 K in 9 ps and then to 100 K, and relaxed it. r²SCAN at 500 eV (PAW, Γ point, dipole correction) then relaxed it for up to 12 steps, towards 0.12 eV/Å. Atoms tagged 0 stayed where the potentials put them, and those tagged 2 moved as one body. The undoped stacks' and crystalline oxides' values were calculated beforehand in the DFT code, with the same PAW files. A threshold shift is the vacuum step of a blank, which is the same stack with a layer of HfO₂, less this stack's.", "check_against_measurements": "This method missed its check: for six elements, differences between mean shifts were 0.32 V off, where 0.25 was allowed and predicting no change gives 0.44. That supports a large change's direction, and not its size. The other quantities are unchecked. No measured shift was compared for V. No measured shift was compared for Zr.", "limits": "There is no silicon channel, gate metal or fixed charge, and the layer was put at the interface by hand. The potentials have no explicit long-range electrostatics. PET-MAD's energies favour large dipoles more than r²SCAN's do, so it probably exaggerates differences between layers. The slab's free faces can set its gap. The melt's height is fixed by an assumed volume for each oxide, which the added thickness mostly repeats.", "note": "This is one small glass. Its step scatters from glass to glass by 0.6 to 1.2 V, depending on the layer, so only the mean of many is a prediction. A state's shares are as the DFT code divides it among the atoms, and another division would give other shares.", "zero_of_the_shifts": "The blank only adds HfO₂ to HfO₂, which should shift nothing, yet its vacuum step lies 0.26 ± 0.05 V from that of the stack with no layer, for an unknown cause. So the zero of these shifts is unsure by about that much, and those from the blank were mostly more negative than the measured ones. This layer's mean shift is negative from the blank and positive from the stack with no layer, so the calculation doesn't show which way it moves a threshold.", "threshold_shift_of_all_cells_V": {"mean": -0.141, "standard_error": 0.065, "cells": 125, "mean_from_the_stack_with_no_layer": 0.126}, "r2SCAN": {"vacuum_step_hafnia_less_silica_eV": -0.836, "slab_gap_eV": 1.661, "highest_filled_state_shares": {"O": 0.95, "Si": 0.0, "Hf": 0.04, "V": 0.0, "Zr": 0.0}, "lowest_empty_state_shares": {"O": 0.27, "Si": 0.02, "Hf": 0.0, "V": 0.71, "Zr": 0.0}, "threshold_shift_V": -0.18, "largest_force_left_eV_per_angstrom": 0.082, "dopants": {"V": {"effective_coordination_number": 3.83, "oxygen_bond_angstrom": 1.726, "share_of_its_oxygens_on_Si": 0.19, "share_of_its_oxygens_on_Hf": 0.43}, "Zr": {"effective_coordination_number": 4.42, "oxygen_bond_angstrom": 2.022, "share_of_its_oxygens_on_Si": 0.33, "share_of_its_oxygens_on_Hf": 0.44}}, "Si_O_Si_bridges": 44, "oxygens_on_one_Si": 8, "O_O_bonds": 0}, "structure_from_the_learned_potentials": {"cell_angstrom": [10.5, 10.5, 30.0], "elements": "O Si O O O Si Si Si Si O O Si O O O O Si O O O O O O Si O Si O O O O O Si O O O O Si O O Si O O Si O Si Si O O O Si Si Si Si O Si Si O Si O O O Si Si O O O O O O O O O O Hf O O O Hf Hf Hf O O O Hf O O O O Hf Hf Hf Hf O Hf Hf O O O O O Hf Hf O O O Hf Hf Hf O O O O O O O Hf O O O O O O O Hf O O Hf Hf Hf O O Hf O O O O Hf O O O O O O Hf O O O O V O V O O O O O O V Zr O V O V Zr V O O O O O O", "tags": "100111011111110000011000110101110111101010111000010100011101000001110001222211122121211111112122112221212221222211121112211212122111221122112212111111111111111111111111111", "positions_angstrom": [[4.593, 9.204, 12.408], [4.524, 10.298, 5.933], [1.972, 4.996, 6.479], [3.789, 0.021, 10.124], [4.69, 3.939, 10.857], [3.837, 2.915, 11.845], [3.104, 3.962, 7.049], [8.98, 7.239, 14.914], [6.096, 7.536, 10.222], [1.124, 8.794, 10.172], [8.666, 7.205, 13.311], [1.042, 9.617, 11.62], [4.394, 1.456, 12.253], [7.445, 4.143, 10.899], [4.598, 0.019, 7.571], [3.506, 0.895, 5.27], [0.924, 6.164, 6.944], [7.426, 4.479, 6.326], [9.435, 8.549, 8.643], [1.125, 5.498, 13.335], [8.75, 9.611, 12.243], [1.912, 10.171, 6.874], [0.801, 6.593, 8.513], [9.848, 1.529, 6.277], [0.742, 8.509, 12.738], [8.64, 8.016, 11.912], [3.828, 8.836, 5.709], [8.324, 1.776, 11.893], [4.62, 3.964, 6.382], [2.619, 2.845, 10.688], [2.472, 5.427, 10.941], [0.054, 7.727, 9.519], [3.237, 8.404, 8.227], [6.495, 3.21, 13.205], [4.929, 6.914, 11.194], [0.224, 1.728, 19.052], [3.85, 10.49, 11.754], [7.57, 10.186, 7.526], [9.063, 4.074, 12.871], [2.565, 8.672, 6.753], [0.127, 0.451, 11.36], [9.697, 3.078, 6.684], [7.757, 3.253, 12.2], [7.163, 8.063, 11.288], [4.662, 7.581, 12.649], [2.15, 1.126, 6.153], [9.974, 0.565, 7.59], [9.91, 5.659, 6.56], [6.497, 2.114, 6.913], [3.251, 4.257, 10.076], [7.138, 0.727, 6.343], [9.019, 0.432, 11.35], [8.919, 4.444, 7.032], [8.658, 4.427, 8.65], [4.135, 9.626, 8.856], [7.281, 4.807, 9.442], [5.461, 8.727, 9.345], [2.581, 5.37, 12.561], [6.092, 4.233, 8.528], [2.338, 10.383, 12.186], [2.488, 2.455, 7.048], [8.942, 10.105, 8.408], [6.124, 3.7, 6.985], [1.508, 7.546, 6.27], [8.492, 1.073, 5.498], [6.902, 6.381, 9.433], [8.529, 0.249, 9.825], [9.643, 7.26, 10.82], [3.309, 4.565, 8.514], [6.03, 0.002, 5.397], [0.724, 1.404, 5.42], [3.274, 3.954, 13.016], [3.588, 2.753, 22.912], [5.338, 3.87, 23.194], [0.091, 5.28, 22.712], [5.332, 5.241, 24.663], [1.855, 4.173, 21.112], [7.002, 0.239, 20.601], [5.457, 8.132, 19.12], [7.091, 1.287, 24.303], [7.089, 0.03, 22.721], [8.708, 1.392, 20.536], [1.837, 10.491, 24.675], [7.071, 5.524, 20.562], [7.086, 8.004, 22.904], [5.316, 9.36, 21.043], [1.879, 9.447, 20.922], [5.309, 6.67, 20.62], [1.556, 8.194, 19.376], [3.795, 0.475, 20.586], [0.042, 5.588, 20.656], [1.834, 3.014, 19.41], [3.576, 5.281, 22.712], [9.016, 2.987, 19.325], [8.842, 3.869, 23.196], [8.835, 5.244, 24.664], [9.306, 2.88, 17.219], [4.363, 5.198, 15.67], [8.844, 10.491, 24.673], [5.339, 10.492, 24.676], [5.336, 9.122, 23.204], [3.445, 5.742, 20.613], [3.585, 0.029, 22.72], [7.166, 9.388, 19.1], [0.091, 2.754, 22.914], [3.582, 6.532, 24.297], [1.839, 3.871, 23.2], [0.125, 0.356, 20.572], [0.09, 0.031, 22.716], [0.084, 8.005, 22.907], [5.342, 2.434, 24.723], [1.831, 7.684, 24.727], [8.915, 4.147, 21.092], [3.42, 7.347, 19.076], [6.035, 10.063, 16.656], [3.59, 1.284, 24.303], [2.038, 6.69, 16.116], [1.734, 6.767, 20.933], [5.136, 7.169, 17.225], [1.841, 2.434, 24.73], [5.336, 7.681, 24.725], [5.617, 7.213, 13.857], [8.785, 9.399, 21.13], [7.083, 6.534, 24.292], [7.202, 3.901, 19.31], [7.081, 5.28, 22.708], [6.018, 6.316, 15.588], [8.836, 9.122, 23.2], [0.09, 1.283, 24.304], [3.449, 0.829, 16.682], [3.776, 2.212, 19.249], [8.784, 8.137, 19.526], [7.092, 2.755, 22.91], [8.832, 7.684, 24.724], [7.202, 6.88, 19.018], [1.939, 1.433, 20.783], [1.834, 9.122, 23.2], [3.584, 8.005, 22.913], [2.484, 9.419, 14.963], [5.184, 4.158, 20.875], [1.835, 5.242, 24.674], [8.84, 2.434, 24.73], [10.386, 9.476, 19.157], [0.084, 6.536, 24.297], [2.8, 4.854, 18.907], [10.244, 8.137, 15.276], [3.187, 6.839, 13.074], [8.065, 2.122, 15.05], [5.27, 0.75, 17.334], [0.289, 3.2, 14.814], [10.237, 4.561, 14.003], [7.037, 4.561, 15.575], [4.483, 10.124, 18.793], [0.611, 0.747, 16.24], [1.559, 3.127, 17.212], [5.564, 2.091, 16.06], [5.468, 1.493, 20.976], [6.707, 2.951, 15.034], [3.451, 5.893, 17.214], [5.024, 4.131, 18.154], [5.411, 3.101, 19.332], [6.35, 1.579, 18.601], [0.244, 2.442, 16.492], [1.518, 7.748, 14.494], [2.153, 10.329, 16.383], [2.052, 9.26, 17.638], [8.787, 6.676, 20.96], [0.081, 4.243, 19.194], [10.474, 6.973, 19.06], [9.598, 5.641, 15.113], [7.743, 7.378, 15.865]]}, "structure_after_r2SCAN": {"cell_angstrom": [10.5, 10.5, 30.0], "elements": "O Si O O O Si Si Si Si O O Si O O O O Si O O O O O O Si O Si O O O O O Si O O O O Si O O Si O O Si O Si Si O O O Si Si Si Si O Si Si O Si O O O Si Si O O O O O O O O O O Hf O O O Hf Hf Hf O O O Hf O O O O Hf Hf Hf Hf O Hf Hf O O O O O Hf Hf O O O Hf Hf Hf O O O O O O O Hf O O O O O O O Hf O O Hf Hf Hf O O Hf O O O O Hf O O O O O O Hf O O O O V O V O O O O O O V Zr O V O V Zr V O O O O O O", "tags": "100111011111110000011000110101110111101010111000010100011101000001110001222211122121211111112122112221212221222211121112211212122111221122112212111111111111111111111111111", "positions_angstrom": [[4.631, 9.257, 12.374], [4.524, 10.298, 5.933], [1.972, 4.996, 6.479], [3.809, 0.057, 10.104], [4.679, 3.938, 10.839], [3.81, 2.961, 11.855], [3.104, 3.962, 7.049], [9.021, 7.331, 14.89], [6.128, 7.556, 10.205], [1.134, 8.815, 10.125], [8.692, 7.238, 13.293], [1.041, 9.636, 11.567], [4.352, 1.5, 12.261], [7.438, 4.163, 10.882], [4.598, 0.019, 7.571], [3.506, 0.895, 5.27], [0.924, 6.164, 6.944], [7.426, 4.479, 6.326], [9.435, 8.549, 8.643], [1.131, 5.586, 13.258], [8.762, 9.648, 12.229], [1.912, 10.171, 6.874], [0.801, 6.593, 8.513], [9.848, 1.529, 6.277], [0.704, 8.529, 12.669], [8.681, 8.05, 11.896], [3.828, 8.836, 5.709], [8.356, 1.82, 11.879], [4.62, 3.964, 6.382], [2.57, 2.91, 10.721], [2.518, 5.505, 10.919], [0.063, 7.732, 9.508], [3.237, 8.404, 8.227], [6.519, 3.26, 13.185], [4.978, 6.937, 11.194], [0.222, 1.99, 18.961], [3.855, 10.528, 11.735], [7.57, 10.186, 7.526], [9.064, 4.154, 12.847], [2.565, 8.672, 6.753], [0.142, 0.478, 11.315], [9.697, 3.078, 6.684], [7.783, 3.295, 12.187], [7.213, 8.09, 11.245], [4.708, 7.641, 12.63], [2.15, 1.126, 6.153], [9.974, 0.565, 7.59], [9.91, 5.659, 6.56], [6.497, 2.114, 6.913], [3.243, 4.288, 10.078], [7.138, 0.727, 6.343], [9.033, 0.467, 11.335], [8.919, 4.444, 7.032], [8.658, 4.427, 8.65], [4.135, 9.626, 8.856], [7.281, 4.821, 9.431], [5.466, 8.737, 9.336], [2.61, 5.455, 12.543], [6.092, 4.233, 8.528], [2.346, 10.365, 12.149], [2.488, 2.455, 7.048], [8.942, 10.105, 8.408], [6.124, 3.7, 6.985], [1.508, 7.546, 6.27], [8.492, 1.073, 5.498], [6.911, 6.396, 9.402], [8.528, 0.261, 9.818], [9.669, 7.263, 10.81], [3.309, 4.565, 8.514], [6.03, 0.002, 5.397], [0.724, 1.404, 5.42], [3.289, 4.036, 13.012], [3.577, 3.045, 22.842], [5.327, 4.162, 23.123], [0.08, 5.572, 22.641], [5.32, 5.533, 24.592], [1.848, 4.453, 21.044], [6.994, 0.516, 20.536], [5.467, 8.362, 19.052], [7.08, 1.579, 24.233], [7.077, 0.322, 22.651], [8.701, 1.668, 20.444], [1.826, 10.783, 24.605], [7.081, 5.78, 20.493], [7.074, 8.296, 22.834], [5.294, 9.642, 20.966], [1.886, 9.73, 20.842], [5.32, 6.933, 20.56], [1.561, 8.454, 19.321], [3.778, 0.746, 20.53], [0.041, 5.862, 20.587], [1.83, 3.283, 19.35], [3.565, 5.573, 22.641], [9.009, 3.261, 19.245], [8.83, 4.161, 23.126], [8.824, 5.536, 24.593], [9.324, 3.139, 17.148], [4.373, 5.383, 15.615], [8.832, 10.783, 24.603], [5.327, 10.784, 24.606], [5.324, 9.414, 23.133], [3.445, 6.02, 20.558], [3.574, 0.321, 22.649], [7.154, 9.637, 19.056], [0.079, 3.046, 22.844], [3.57, 6.824, 24.227], [1.827, 4.163, 23.13], [0.111, 0.623, 20.497], [0.079, 0.324, 22.645], [0.073, 8.298, 22.837], [5.331, 2.726, 24.652], [1.819, 7.976, 24.656], [8.904, 4.434, 21.007], [3.428, 7.594, 19.014], [6.056, 10.256, 16.63], [3.578, 1.576, 24.233], [2.056, 6.843, 16.051], [1.73, 7.044, 20.869], [5.165, 7.352, 17.172], [1.83, 2.726, 24.66], [5.325, 7.974, 24.655], [5.686, 7.305, 13.823], [8.791, 9.689, 21.052], [7.072, 6.826, 24.222], [7.191, 4.148, 19.243], [7.07, 5.572, 22.637], [6.056, 6.436, 15.571], [8.825, 9.414, 23.129], [0.079, 1.575, 24.233], [3.476, 1.013, 16.564], [3.772, 2.456, 19.162], [8.786, 8.402, 19.466], [7.081, 3.047, 22.839], [8.82, 7.976, 24.654], [7.212, 7.124, 18.947], [1.926, 1.715, 20.719], [1.823, 9.414, 23.13], [3.572, 8.297, 22.842], [2.486, 9.58, 14.884], [5.175, 4.424, 20.791], [1.824, 5.534, 24.603], [8.828, 2.726, 24.66], [10.397, 9.742, 19.088], [0.073, 6.828, 24.226], [2.803, 5.103, 18.858], [10.27, 8.256, 15.217], [3.226, 6.916, 13.058], [8.114, 2.231, 15.054], [5.272, 0.933, 17.307], [0.348, 3.314, 14.748], [10.26, 4.658, 13.956], [7.084, 4.692, 15.532], [4.472, 10.373, 18.717], [0.633, 0.931, 16.196], [1.579, 3.355, 17.144], [5.572, 2.282, 16.007], [5.455, 1.769, 20.901], [6.757, 3.068, 15.015], [3.481, 6.095, 17.172], [5.016, 4.387, 18.079], [5.396, 3.361, 19.263], [6.335, 1.82, 18.539], [0.263, 2.628, 16.479], [1.548, 7.894, 14.449], [2.172, 10.522, 16.294], [2.081, 9.466, 17.562], [8.784, 6.96, 20.9], [0.083, 4.505, 19.127], [10.478, 7.237, 19.0], [9.661, 5.735, 15.092], [7.796, 7.475, 15.853]]}, "run_times": ["melt and quench of 2 cells with the learned potential PET-MAD, 64 runs (171 atoms): 2,370 to 6,006 s each on 4 vCPUs (AMD EPYC, Intel Xeon).", "r²SCAN relaxation, 128 runs (171 atoms): 114 to 1,258 s each on 16 vCPUs (AMD EPYC, Intel Xeon).", "HSE06 single point, 3 runs (171 atoms): 1,173 to 1,382 s each on 16 vCPUs (Intel Xeon)."]}